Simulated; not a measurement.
{"formula": "Ti5In4", "space_group": "I4/mmm", "property": "plasma frequency and Fermi velocity", "method": {"name": "r²SCAN", "program": "The DFT code and BoltzTraP2 26.3.1", "known_error": "In our tests on 28 metals, its plasma frequencies missed the measured ones by 13% in the median and were mostly too high, most of all in the magnets Fe and FeSn, at 1.7 and 2.6 times the measured."}, "notes": ["BoltzTraP2 interpolated the bands from 1288 irreducible k-points. The sums over the Fermi surface are at 300 K, without spin–orbit coupling. The plasma frequency is Drude's, unscreened. All electrons are taken to have one mean free path λ, which isn't calculated. Correlations that make electrons heavier are left out.", "These are the figures of the magnetic order that is given, and can change much with that order."], "caution": "The crystal's structure or ground state is in some doubt; see the notes after the results.", "structure": {"cell": {"a": 10.171, "c": 3.318}, "sites": [["Ti", "2a", 0, 0, 0], ["Ti", "8i", 0.3422, 0, 0], ["In", "8h", 0.333, 0.333, 0]], "relaxed_in": "r²SCAN", "starting_structure": "a calculated one from the Alexandria database"}, "values": {"plasma_frequency_eV": 2.21, "rms_fermi_velocity_1e5_m_per_s": 2.66, "resistivity_times_mean_free_path_1e-16_ohm_m2": 29.4, "lowest_plasma_frequency_eV": 1.16, "highest_plasma_frequency_eV": 3.47, "resistivity_times_mean_free_path_along_best_axis_1e-16_ohm_m2": 12.8, "resistivity_times_mean_free_path_along_worst_axis_1e-16_ohm_m2": 84.8}, "ground_state": {"method": "r²SCAN", "program": "dft", "energy_above_hull_meV_per_atom": 76, "magnetic_order": "antiferromagnetic"}, "notes_on_the_results": {"notes": ["The plasma frequency is 1.16 eV in the ab plane and 3.47 along c, with a root mean square of 2.21. On their own k-mesh, these sums have 0.51 states per eV and atom at the Fermi level.", "The resistivity times λ is 84.8 × 10⁻¹⁶ Ω m² in the ab plane and 12.8 along c, with a harmonic mean of 29.4.", "The remaining notes are on the crystal's structure and ground state.", "DFT often gives a metal weak moments that the real one lacks, so this one's may not be real.", "In its magnetic order, a distortion strains the crystal by up to 0.7% and shifts atoms by up to 0.04 Å, which is averaged out in the structure that is given."]}, "run_times": {"this_property": ["r²SCAN single point with band energies, 8 runs (18 atoms, 324 k-points, spin-polarised): from 54 s (bands at 84 k-points) to 2.6 min (bands at 644 k-points) on 16 vCPUs, summing to 14 min.", "BoltzTraP2, band interpolation and Boltzmann transport, 4 runs (18 atoms, 18 bands): from 4 s (196 irreducible k-points) to 13 s (1,288 irreducible k-points) on 4 vCPUs (AMD EPYC), summing to 30 s.", "Together these used 3.8 vCPU-hours."]}}